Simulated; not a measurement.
{"formula": "Ir5Ga", "space_group": "Cmmm", "property": "electric field gradients and quadrupole couplings", "method": {"name": "r²SCAN", "program": "dft", "known_error": "These runs use's own PAW data, which differ from the ground state's."}, "notes": ["The gradients are for atoms at rest. Vzz is the tensor's principal value of largest size. A coupling is the size of eQVzz/h, for the isotope's tabulated quadrupole moment Q (Stone, IAEA, INDC(NDS)-0833, 2021). A site's number counts its element's sites in the structure's order.", "Spin–orbit coupling is left out, which can move the gradients at and beside Ir. In our tests it moved some heavy elements' by next to nothing, and Bi's in Bi₂Se₃ by over half."], "caution": "Some of these results are doubtful; see the notes after them.", "structure": {"cell": {"a": 3.859, "b": 11.616, "c": 3.809}, "sites": [["Ir", "2a", 0, 0, 0], ["Ir", "4i", 0, 0.334, 0], ["Ir", "4j", 0, 0.1714, 0.5], ["Ga", "2c", 0.5, 0, 0.5]], "relaxed_in": "r²SCAN", "starting_structure": "a calculated one from the Alexandria database"}, "values": {"sites": {"Ir1": {"Vzz_1e21_V_per_m2": -11.7, "asymmetry": 0.06, "Vzz_axis": "along b", "isotope": "191Ir", "quadrupole_coupling_size_MHz": 232, "highest_NQR_line_MHz": 116}, "Ir2": {"Vzz_1e21_V_per_m2": -7.78, "asymmetry": 0.15, "Vzz_axis": "along a", "isotope": "191Ir", "quadrupole_coupling_size_MHz": 154, "highest_NQR_line_MHz": 77.1}, "Ir3": {"Vzz_1e21_V_per_m2": -9.19, "asymmetry": 0.23, "Vzz_axis": "along c", "isotope": "191Ir", "quadrupole_coupling_size_MHz": 181, "highest_NQR_line_MHz": 91.4}, "Ga": {"Vzz_1e21_V_per_m2": 0.88, "asymmetry": 0.64, "isotope": "69Ga", "quadrupole_coupling_size_MHz": 3.65, "highest_NQR_line_MHz": 1.95}}}, "ground_state": {"method": "r²SCAN", "program": "dft", "energy_above_hull_meV_per_atom": 81, "magnetic_order": "none"}, "notes_on_the_results": {"notes": ["By Löwdin's projections in the DFT code, Ir1's d orbitals hold 7.93 electrons, and dxy + dx²−y² − (dxz + dyz)/2 − dz² is +0.10, with z along the axis of Vzz; Ir2's d orbitals hold 7.92 electrons, and dxy + dx²−y² − (dxz + dyz)/2 − dz² is +0.03, with z along the axis of Vzz; Ir3's d orbitals hold 7.85 electrons, and dxy + dx²−y² − (dxz + dyz)/2 − dz² is −0.01, with z along the axis of Vzz. These counts move charge from anions to cations, so they compare only between sites with like neighbours, and to about 0.03 electron. A positive imbalance makes Vzz more positive, but uneven p orbitals, which aren't counted, often outweigh it.", "The gradient at Ir1, Ir2 and Ir3 is less sure than the known error says.", "At Ga, a coarser mesh of k-points may change the gradient by up to a quarter, or by 0.04 × 10²¹ V/m² where it is small."]}, "run_times": {"this_property": ["r²SCAN single point with electric field gradients (6 atoms, 4,500 k-points): 2.5 min on 4 vCPUs (Intel Xeon).", "r²SCAN single point with electric field gradients on a coarser k-mesh as a check (6 atoms, 2,112 k-points): 56 s on 4 vCPUs (Intel Xeon).", "r²SCAN single point (6 atoms, 972 k-points): 17 s on 4 vCPUs (AMD EPYC).", "Together these used 15 vCPU-minutes."]}}